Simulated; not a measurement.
{"formula": "SrY6OsBr12", "space_group": "R-3", "property": "electric field gradients and quadrupole couplings", "method": {"name": "r²SCAN+rVV10", "program": "dft", "known_error": "These runs use the DFT code's usual PAW data, as the ground state did."}, "notes": ["The gradients are for atoms at rest. Vzz is the tensor's principal value of largest size. A coupling is the size of eQVzz/h, for the isotope's tabulated quadrupole moment Q (Stone, IAEA, INDC(NDS)-0833, 2021). A site's number counts its element's sites in the structure's order.", "Spin–orbit coupling is left out, which can move the gradients at and beside Os. In our tests it moved some heavy elements' by next to nothing, and Bi's in Bi₂Se₃ by over half.", "We haven't compared a gradient at Os with measurement, so the known error doesn't cover it.", "The gradients are those of the magnetic state, whose order, uneven filling of the orbitals or slight distortion can give a site a gradient or an asymmetry that the structure's symmetry forbids. Where it makes a site's atoms differ, the largest is given. An NQR line leaves out the hyperfine field of that order, which would split it.", "The remaining notes are on the crystal's structure and ground state.", "Without a U, r²SCAN+rVV10 can turn an insulating oxide or halide with moments into a metal.", "r²SCAN+rVV10 can give a metal moments that are too large, or that the real one lacks, and can choose the wrong order."], "caution": "Some of these results are doubtful; see the notes after them.", "values": {"sites": {"Sr": {"Vzz_1e21_V_per_m2": -2.03, "asymmetry": 0.0, "isotope": "87Sr", "quadrupole_coupling_size_MHz": 15.0, "highest_NQR_line_MHz": 2.5}, "Y": {"Vzz_1e21_V_per_m2": -5.91, "asymmetry": 0.45}, "Os": {"Vzz_1e21_V_per_m2": 23.1, "asymmetry": 0.0, "Vzz_axis": "along c", "isotope": "189Os", "quadrupole_coupling_size_MHz": 481, "highest_NQR_line_MHz": 240}, "Br1": {"Vzz_1e21_V_per_m2": -11.4, "asymmetry": 0.82, "isotope": "79Br", "quadrupole_coupling_size_MHz": 85.1, "highest_NQR_line_MHz": 47.1}, "Br2": {"Vzz_1e21_V_per_m2": -1.8, "asymmetry": 0.46, "isotope": "79Br", "quadrupole_coupling_size_MHz": 13.4, "highest_NQR_line_MHz": 6.93}}}, "structure": {"cell": {"a": 14.527, "c": 10.46}, "sites": [["Sr", "3a", 0, 0, 0], ["Y", "18f", 0.0439, 0.1685, 0.3552], ["Os", "3b", 0, 0, 0.5], ["Br", "18f", 0.0166, 0.5836, 0.1599], ["Br", "18f", 0.0488, 0.1819, 0.8199]], "relaxed_in": "r²SCAN+rVV10", "starting_structure": "a guess, made by putting other elements into a known structure and scaling its cell"}, "ground_state": {"method": "r²SCAN+rVV10", "program": "dft", "energy_above_hull_meV_per_atom": 1, "magnetic_order": "ferromagnetic", "kind_of_order_is_decided_in_this_method": false}, "notes_on_the_results": {"notes": ["By Löwdin's projections in the DFT code, Os's d orbitals hold 7.15 electrons, and dxy + dx²−y² − (dxz + dyz)/2 − dz² is −0.01, with z along the axis of Vzz. These counts move charge from anions to cations, so they compare only between sites with like neighbours, and to about 0.03 electron. A positive imbalance makes Vzz more positive, but uneven p orbitals, which aren't counted, often outweigh it.", "At Sr, Y, Br1 and Br2, a coarser mesh of k-points may change the gradient by up to a quarter, or by 0.04 × 10²¹ V/m² where it is small.", "Where the asymmetry is near 1, Vzz's sign and axis say little.", "The remaining notes are on the crystal's structure and ground state.", "The ground state's Fermi level lies about 0.3 eV below a gap of about 0.5 eV, with 2 holes between them for every 20 atoms.", "Spin–orbit coupling takes the ground state's density of states at the Fermi level from 0.22 to 0.14 per eV per atom."]}, "run_times": {"this_property": ["r²SCAN+rVV10 single point with electric field gradients (20 atoms, 7×7×7 k-mesh, spin-polarised): 2.2 min on 16 vCPUs (Intel Xeon).", "r²SCAN+rVV10 single point with electric field gradients on a coarser k-mesh as a check (20 atoms, 162 k-points, spin-polarised): 64 s on 16 vCPUs (Intel Xeon).", "r²SCAN+rVV10 single point (20 atoms, 162 k-points, spin-polarised): 2.0 min on 16 vCPUs (Intel Xeon).", "Together these used 84 vCPU-minutes."]}}